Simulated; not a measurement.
{"material": "amorphous Ni₆₇Si₃₃", "family": "amorphous metals", "design": {"base": "Ni", "second": "Si", "second_percent": 33, "third": null, "third_percent": 0, "fourth": null, "fourth_percent": 0}, "nominal_atomic_percent": {"Ni": 67.0, "Si": 33.0}, "method": "One cell of this glass, which learned potentials quenched from the melt and DFT then relaxed. One cell's values scatter about the glass's. So fast a quench leaves more disorder than a real glass has, and the composition may really crystallise or unmix. VASP then calculated the cells in r²SCAN at one k-point, without spin. A cell counts as relaxed if no force is over 0.15 eV/Å. For the moduli, our DFT code relaxed the atoms of this cell further, to a tolerance of 0.01 eV/Å, in r²SCAN at one k-point, at VASP's volume and with spin treated as in VASP. No atom moved by more than 0.11 Å. Our DFT code then relaxed the atoms again under each of six strains, at ±1%. A cell gives no moduli if an atom then moves by over 0.15 Å. One k-point is coarse for a metal, so a finer mesh could move the moduli either way. The moduli are Voigt's averages, an upper bound. Neighbours are counted within the mean of their solid-angle shells, and their means are over the atoms. The mean bond length averages each kind of bond's median. The formation energy is from the elements' crystals and molecules, whose runs had their own cutoff and k-meshes, with no correction.", "check_against_measurements": {"summary": "Against measurements on amorphous metals, this method's mean error, and its root-mean-square error in a change, were: density 3% high and 9% (31 cases); Young's modulus 9% low and 17% (58 cases, and 2 with no value). Over amorphous materials of all sorts, they were 1% high and 2% for 50 bond lengths, and 1% high and 13% for 53 coordination numbers. No formation energy or thermal conductivity was compared. Magnetisations were compared almost only for alloys rich in Fe, Co and Ni. The spins start parallel, so a dilute alloy can keep a moment here and really be no ferromagnet, as Co₄₅Y₅₅ did, with 0.12 T. Moduli for which DFT relaxed the atoms under strain, as here, weren't compared with measurements. In those that were, a learned potential proposed how the atoms shift, which relaxes them less fully, and so gives stiffer values. So this record's method is probably further below measured moduli, on average, than that comparison shows.", "properties": {"density": {"bar": "missed, with an error in a change of 9%, against a bar of 5.5% and 80% for predicting no change", "least_change_taken_as_resolved": "10%"}, "Young's modulus": {"bar": "unchecked", "least_change_taken_as_resolved": "22%"}}}, "atoms_in_the_cell": {"Ni": 67, "Si": 33}, "density_g_per_cm3": 7.294, "youngs_modulus_gpa": 120.294, "mean_coordination": 11.74, "mean_bond_length_angstrom": 2.477, "formation_energy_ev_per_atom": -0.396, "bulk_modulus_gpa": 197.088, "shear_modulus_gpa": 43.015, "failures": [], "structure_from_the_learned_potential": {"cubic_cell_side_angstrom": 10.339, "positions_angstrom": {"Ni": [[4.486, 1.321, 2.469], [9.9, 4.984, 8.148], [4.124, 0.08, 5.015], [1.597, 4.446, 5.103], [8.769, 8.782, 8.254], [7.132, 8.377, 10.28], [6.534, 9.936, 8.551], [3.826, 4.375, 10.079], [1.554, 3.596, 7.44], [6.814, 1.951, 1.712], [8.145, 9.499, 3.962], [7.823, 5.874, 9.512], [3.605, 4.757, 3.219], [5.575, 10.215, 0.567], [5.795, 4.346, 6.187], [1.094, 1.511, 2.914], [0.84, 3.363, 9.901], [5.313, 9.473, 3.006], [4.81, 3.022, 8.052], [9.701, 5.683, 5.262], [9.739, 3.301, 6.175], [9.449, 8.605, 1.922], [4.681, 2.066, 0.036], [10.033, 5.563, 0.281], [2.882, 8.267, 5.486], [5.922, 5.396, 2.087], [1.161, 9.898, 1.066], [6.63, 7.42, 3.576], [2.971, 6.812, 9.842], [9.066, 0.948, 2.258], [7.576, 2.099, 5.578], [1.444, 6.305, 6.744], [2.545, 2.515, 1.216], [3.413, 8.573, 1.316], [6.727, 10.135, 5.871], [3.673, 5.267, 7.792], [8.111, 5.045, 3.304], [2.347, 9.151, 9.254], [3.084, 2.451, 4.085], [4.044, 7.272, 3.399], [7.774, 5.74, 7.091], [3.623, 5.921, 5.471], [9.941, 3.5, 1.854], [4.187, 0.53, 8.574], [7.562, 3.335, 7.911], [8.715, 0.033, 10.303], [5.474, 6.339, 10.106], [0.795, 8.877, 7.159], [9.608, 1.229, 4.705], [5.567, 6.733, 6.504], [6.343, 3.829, 10.225], [0.651, 7.301, 8.973], [7.919, 6.751, 1.558], [2.937, 1.731, 6.705], [8.448, 0.947, 7.902], [8.667, 2.652, 10.249], [1.587, 0.015, 5.039], [0.082, 8.097, 4.977], [7.828, 7.897, 5.888], [4.699, 8.518, 9.458], [5.102, 2.127, 5.535], [0.435, 0.991, 7.065], [0.222, 5.969, 2.775], [1.617, 8.292, 3.002], [4.825, 8.989, 7.113], [1.891, 5.064, 1.124], [6.094, 3.409, 3.689]], "Si": [[3.207, 7.492, 7.667], [8.065, 4.56, 1.068], [9.832, 2.666, 8.3], [1.797, 6.544, 4.355], [5.583, 5.593, 4.344], [1.487, 3.839, 2.971], [2.735, 9.951, 7.07], [9.214, 7.656, 10.222], [1.177, 2.258, 5.273], [0.254, 10.014, 9.07], [6.811, 1.545, 9.716], [5.938, 5.029, 8.339], [2.813, 2.473, 9.042], [5.31, 8.44, 5.036], [4.785, 3.459, 1.739], [6.654, 7.641, 8.192], [9.635, 7.029, 7.082], [0.079, 9.879, 3.446], [8.372, 2.759, 3.409], [6.155, 1.408, 7.321], [3.274, 0.347, 0.419], [7.372, 9.824, 1.849], [8.814, 7.185, 3.709], [1.682, 5.239, 9.021], [2.886, 10.182, 3.08], [5.644, 7.814, 1.506], [0.234, 1.556, 0.689], [6.322, 1.019, 3.903], [7.881, 4.298, 5.396], [1.212, 7.376, 0.968], [9.126, 9.852, 6.161], [3.589, 3.758, 5.968], [3.828, 6.121, 1.426]]}}, "structure_relaxed_by_dft": {"cubic_cell_side_angstrom": 10.342, "positions_angstrom": {"Ni": [[4.492, 1.326, 2.455], [9.888, 4.991, 8.084], [4.129, 0.084, 5.039], [1.591, 4.447, 5.075], [8.732, 8.707, 8.248], [7.136, 8.369, 10.317], [6.547, 9.928, 8.581], [3.886, 4.403, 10.103], [1.545, 3.622, 7.404], [6.841, 1.947, 1.721], [8.206, 9.514, 3.994], [7.814, 5.913, 9.518], [3.606, 4.716, 3.2], [5.552, 10.202, 0.588], [5.783, 4.376, 6.201], [1.147, 1.507, 2.884], [0.825, 3.315, 9.865], [5.271, 9.492, 3.02], [4.816, 3.008, 8.045], [9.727, 5.645, 5.27], [9.763, 3.309, 6.11], [9.446, 8.594, 1.952], [4.692, 2.076, 0.029], [10.002, 5.524, 0.24], [2.876, 8.265, 5.483], [5.925, 5.43, 2.128], [1.131, 9.908, 1.035], [6.674, 7.508, 3.548], [2.953, 6.798, 9.826], [9.099, 0.938, 2.286], [7.627, 2.068, 5.615], [1.459, 6.275, 6.729], [2.578, 2.577, 1.189], [3.42, 8.586, 1.291], [6.687, 10.145, 5.847], [3.634, 5.263, 7.798], [8.141, 5.025, 3.322], [2.317, 9.167, 9.252], [3.101, 2.441, 4.058], [4.086, 7.234, 3.388], [7.76, 5.798, 7.101], [3.626, 5.887, 5.443], [9.895, 3.455, 1.866], [4.164, 0.516, 8.604], [7.562, 3.375, 7.881], [8.653, 0.01, 0.008], [5.475, 6.348, 10.142], [0.757, 8.908, 7.174], [9.661, 1.212, 4.711], [5.455, 6.739, 6.603], [6.355, 3.831, 10.212], [0.642, 7.275, 8.961], [7.941, 6.733, 1.566], [2.95, 1.754, 6.781], [8.456, 0.924, 7.962], [8.674, 2.67, 10.199], [1.636, 0.051, 5.032], [0.157, 8.085, 4.975], [7.751, 7.926, 5.91], [4.699, 8.486, 9.419], [5.119, 2.125, 5.542], [0.445, 1.002, 7.079], [0.212, 5.993, 2.731], [1.644, 8.29, 2.98], [4.806, 9.033, 7.097], [1.878, 5.057, 1.077], [6.156, 3.42, 3.737]], "Si": [[3.202, 7.509, 7.657], [8.052, 4.543, 1.088], [9.812, 2.687, 8.239], [1.823, 6.532, 4.307], [5.646, 5.665, 4.374], [1.465, 3.843, 2.939], [2.714, 9.96, 7.062], [9.24, 7.678, 10.263], [1.217, 2.255, 5.274], [0.178, 10.0, 9.085], [6.81, 1.54, 9.726], [5.91, 5.046, 8.347], [2.824, 2.538, 9.054], [5.295, 8.415, 5.038], [4.882, 3.456, 1.755], [6.611, 7.653, 8.218], [9.668, 7.053, 7.012], [0.121, 9.872, 3.453], [8.401, 2.738, 3.471], [6.157, 1.387, 7.333], [3.257, 0.361, 0.435], [7.361, 9.821, 1.905], [8.83, 7.182, 3.759], [1.652, 5.21, 9.022], [2.902, 10.184, 3.077], [5.622, 7.835, 1.522], [0.218, 1.565, 0.694], [6.354, 1.02, 3.9], [7.864, 4.299, 5.434], [1.22, 7.376, 0.956], [9.09, 9.874, 6.18], [3.597, 3.742, 5.958], [3.808, 6.116, 1.429]]}}, "run_times": ["tight r²SCAN relaxation in our DFT code, 6 runs (100 atoms): 16 to 34 s each on 16 vCPUs (AMD EPYC).", "r²SCAN relaxations in our DFT code at a strain of each sign, 21 runs (100 atoms): 32 to 206 s each on 16 vCPUs (AMD EPYC, Intel Xeon)."]}